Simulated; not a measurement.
{"formula": "Sm2UN4", "space_group": "Pbam", "property": "relaxed structure and formation energy", "method": {"name": "r²SCAN", "program": "Our DFT code, and our DFT code for spin–orbit coupling", "known_error": "On compounds of Pa to Cm in our tests, with or without rVV10, it missed over 50 measured formation enthalpies by 0.07 to 0.08 eV per atom and 147 volumes by 2.2% on average. Its competing phases and elements may have used any of our builds. Put on one zero, their energies agreed within 0.13 meV per atom in nine of ten, but about one magnetic run in fifty ended in another state."}, "notes": ["A learned potential took the relaxation's first steps, and DFT finished it. No distortion of lower symmetry was looked for, except any that an order of spins or orbitals brings, so the crystal may be unstable against one.", "The values with spin–orbit coupling rest on a further run, with no atom moved. All the others leave it out. With Pa to Cm we haven't tested the coupling's effect on the formation energy against measurement, and it can differ much between functionals and between programs.", "The hull is built from a list of measured and predicted phases of these elements, in the same method. Most of those were relaxed by a learned potential and then loosely by DFT, which in a few left the potential's cell as it was.", "A label such as N1 counts that element's sites, in the structure's order.", "Our list of phases has no other structure of this formula, so none was compared.", "Sm is calculated as trivalent, with its 4f electrons held in the core, so their moment and levels are left out. Its PAW file is pslibrary's, regenerated with an added f projector that was set by agreement with VASP.", "In our tests against measurement, r²SCAN bound U₂N₃ too strongly, by 0.12 to 0.15 eV per atom, though it had UN's formation energy right.", "Uranium has no stable isotope, so this crystal is radioactive.", "The gap in r²SCAN is typically 20 to 30% too narrow, by our tests.", "With spin–orbit coupling a gap in r²SCAN is usually too narrow, so it needn't be nearer the real one than the gap without."], "values": {"formation_energy_eV_per_atom": -1.766, "energy_above_hull_meV_per_atom": 0, "band_gap_eV": 1.3, "gap_is_direct": false, "least_direct_gap_eV": 1.69, "density_g_per_cm3": 9.44, "volume_Å3_per_atom": 14.94, "magnetic_order_without_4f_moments": "none", "formation_energy_with_spin_orbit_eV_per_atom": -1.799, "band_gap_with_spin_orbit_eV": 1.11, "least_direct_gap_with_spin_orbit_eV": 1.34, "dimensions_of_bonding": 3, "is_polar": false, "nearest_neighbours_Å": {"U–N": 2.05, "Sm–N": 2.4}, "neighbours": {"Sm": "7 N (6 at 2.40 to 2.53 and 1 at 2.90 Å), 5 Sm (2 at 3.29, 2 at 3.58 and 1 at 3.59 Å) and 4 U (2 at 3.59 and 2 at 3.67 Å)", "U": "6 N (2 at 2.05 and 4 at 2.28 Å), 2 U at 3.58 Å and 8 Sm (4 at 3.59 and 4 at 3.67 Å) [UN₆ octahedron, uneven bonds, angles 77 to 103°]", "N1": "2 U at 2.28 Å and 3 Sm (1 at 2.40, 1 at 2.51 and 1 at 2.90 Å)", "N2": "1 U at 2.05 Å and 4 Sm (2 at 2.50 and 2 at 2.53 Å)"}, "lowest_mixture_of_other_formulas": [{"formula": "SmN", "space_group": "Fm-3m", "share_of_atoms": 0.571, "formation_energy_eV_per_atom": -1.738, "structure_is_from": "the Materials Project"}, {"formula": "UN2", "space_group": "Fm-3m", "share_of_atoms": 0.429, "formation_energy_eV_per_atom": -1.558, "structure_is_from": "the Materials Project"}], "energy_above_that_mixture_meV_per_atom": -105}, "structure": {"cell": {"a": 5.926, "b": 9.869, "c": 3.576}, "sites": [["Sm", "4g", 0.0656, 0.3226, 0], ["U", "2b", 0, 0, 0.5], ["N", "4g", 0.227, 0.0448, 0], ["N", "4h", 0.1399, 0.8097, 0.5]], "relaxed_in": "r²SCAN", "before_relaxation": {"source": "a calculated one from the Alexandria database", "space_group": "Pbam", "cell": {"a": 5.942, "b": 9.957, "c": 3.577}, "sites": [["Sm", "4g", 0.0638, 0.3228, 0], ["U", "2b", 0, 0, 0.5], ["N", "4g", 0.2261, 0.0436, 0], ["N", "4h", 0.1413, 0.8092, 0.5]]}}, "notes_on_the_results": {"notes": ["Through its 7 N, Sm shares faces with 2 Sm, edges with 3 Sm and 4 U, and corners with 6 Sm and 2 U. Through its 6 N, U shares edges with 8 Sm and 2 U, and corners with 4 Sm.", "The formation energy is relative to rhombohedral Sm (with weak antiferromagnetic 5d moments in r²SCAN; another order or stacking of that metal may lie slightly lower), α-U and N₂ molecules.", "The relaxed crystal is itself among the listed phases, one from Alexandria.", "Formation energies here have false steps from one lanthanide to the next. The energy above the hull mostly cancels these steps. These calculations overstate the lanthanides' contraction. In our r²SCAN tests against measured cells, insulators' volumes were typically 2% too large with Pr or Nd and 1 to 2% too small with Dy to Tm, against 0.5% too large with Y, La or Lu. Sm's empty 4f level may really lie below the conduction band, and narrow the gap.", "No moments survive from a start with parallel spins.", "The band gap is indirect, from the zone-boundary point k = (0, 0, 0.5) to the zone-boundary point k = (0.5, 0.5, 0). The least direct gap lies at the zone-boundary point k = (0, 0, 0.5). Here k is in the reciprocal axes of the conventional cell.", "The earlier builds can't add it with PAW files that hold 4f electrons in the core. The two runs' gaps are 1.12 eV with the coupling and 1.30 eV without it, and the gap that is given adds that change to the ground state's own."]}, "run_times": {"relaxation_and_ground_state": ["The learned potential PET-OMat, first guess at the structure, which DFT may not use (14 atoms): 7 s on 4 vCPUs (Intel Xeon).", "Our DFT code, r²SCAN single point, 2 runs (14 atoms): 21 s (48 k-points, spin-polarised) and 25 s (180 k-points) on 4 vCPUs (Intel Xeon).", "Our DFT code, r²SCAN relaxation (14 atoms, 48 k-points, 8 steps): 60 s on 4 vCPUs (Intel Xeon).", "Our DFT code, r²SCAN single point with band energies (14 atoms, 48 k-points, bands at 85 k-points): 4 s on 16 vCPUs (AMD EPYC).", "Our DFT code, r²SCAN single point with band energies, 2 runs (14 atoms, 48 k-points): 13 s (bands at 10 k-points) and 16 s (bands at 25 k-points) on 4 vCPUs (Intel Xeon).", "Our DFT code, r²SCAN single point with band energies (14 atoms, 30 k-points, bands at 14 k-points): 23 s on 4 vCPUs (Intel Xeon).", "Our DFT code, r²SCAN+SOC single point with band energies (14 atoms, 30 k-points, bands at 14 k-points, with a search for the band edges over many further k-points): 1.8 min on 4 vCPUs (Intel Xeon).", "Together these used 19 vCPU-minutes."]}}